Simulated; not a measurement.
{"formula": "Na2PdPb", "space_group": "C2/m", "property": "optical response and colour of a metal", "method": {"name": "r²SCAN", "program": "dft", "known_error": "In our tests on 21 metals, its reflectance near 633 nm missed the measured one by 4 percentage points in the median, but by 19 to 28 in copper, TiN and AuAl₂, and in an earlier test by 38 in VN."}, "notes": ["The spectrum is that of independent particles, without local fields or spin–orbit coupling. The free electrons' damping isn't calculated, but taken as 0.1 eV. The transitions between bands are smeared by 0.1 eV, and their lifetimes, which would smooth peaks and dips, are left out.", "A reflectance is a flat surface's at normal incidence, and the colour is that of its mirror reflection in daylight. They and ε are means over polarisations. The film is free-standing and has that mean ε, and the sunlight is AM1.5G. The sphere is far smaller than the wavelength, and a value for a range is a mean over photon energy.", "The lowest plasmon is taken as the first energy at which ε₁ rises through zero with an ε₂ under 2, or under 5 if that zero is sharp. The strongest peak of energy loss can lie far higher. Over 8 eV ε₁ often grazes zero, so the plasmon can be many eV wide, and another zero could have counted. Its energy hasn't been tested against measurement."], "caution": "The crystal's structure or ground state is in some doubt; see the notes after the results.", "structure": {"cell": {"a": 11.098, "b": 4.933, "c": 8.303, "beta": 115.98}, "sites": [["Na", "2a", 0, 0, 0], ["Na", "2c", 0, 0, 0.5], ["Na", "4i", 0.3662, 0, 0.1809], ["Pd", "4i", 0.2206, 0, 0.3954], ["Pb", "4i", 0.3216, 0, 0.7599]], "relaxed_in": "r²SCAN", "starting_structure": "a calculated one from the Alexandria database"}, "values": {"unscreened_plasma_energy_of_free_electrons_eV": 2.98, "least_unscreened_plasma_energy_over_polarisations_eV": 2.42, "polarisation_of_plasmon_and_onset": "in the direction in which the crystal conducts best", "lowest_plasmon_eV": 9.95, "interband_onset_eV": null, "reflectance_percent": {"450 nm": 45, "550 nm": 44, "633 nm": 47, "650 nm": 49}, "permittivity_at_633_nm": {"ε1": -2.5, "ε2": 11}, "interband_ε2": {"0.5 eV": 51, "0.75 eV": 33, "1 eV": 21, "1.25 eV": 15, "1.5 eV": 16, "2 eV": 10, "3 eV": 7.2, "5 eV": 3.4}, "plasmonic_quality_−ε1/ε2_at_633_nm": 0.23, "colour_CIELAB": {"L*": 72, "a*": 2, "b*": 0, "C*": 2}, "sunlight_absorbed_by_an_opaque_piece_percent": 48, "daylight_through_a_10_nm_film_percent": 41, "width_of_hyperbolic_range_eV": 0.0, "absorption_of_a_small_sphere_in_water_um2_per_um3": {"400 to 700 nm": 25, "700 to 1350 nm": 7.6}, "mean_interband_ε2_from_800_to_2500_nm": 25}, "ground_state": {"method": "r²SCAN", "program": "dft", "energy_above_hull_meV_per_atom": 22, "magnetic_order": "none"}, "notes_on_the_results": {"notes": ["The free electrons' plasma energy is 2.98 eV (3.5 along b, 2.9 perpendicular to the ab plane and 2.4 along a). The plasmon is given for light polarised in the direction in which the crystal conducts best. That polarisation's ε₁ first rises through zero at 2.98 eV, but with an ε₂ of 7.1 that is too damped to count as a plasmon. The lowest zero that is sharp, or has little loss, is the plasmon at 9.95 eV.", "For light polarised in the direction in which the crystal conducts best, the ε₂ of the transitions between bands is already over 1 at 0.3 eV, the lowest energy that is looked at, so no onset is given. A clear window, in which it stays under 1 just above the plasmon, is looked for only where the plasmon lies under 5 eV.", "At 633 nm, by axis, ε is −6.5 + 16i nearly perpendicular to the ab plane, −2.6 + 7.3i along b and 1.6 + 8.5i at 9° from a. Depending on the polarisation, the reflectance runs from 36 to 59%, a contrast of 23 points.", "The absorption of a small sphere of it in water has no strong, clear peak between 0.5 and 5 eV, but rises to 123 μm² per μm³ by 5 eV. The sphere's plasmon needs ε₁ near −3.5 and a small ε₂.", "From 0.52 eV to 4.49 eV, ε₁ is negative for one polarisation and positive for another, and that is the widest of several such stretches. But to count as hyperbolic it has to be larger in size than ε₂ in both, and no such range is 0.05 eV wide. Within that stretch it comes nearest at 1.32 eV, where ε is −14 + 12i along b and 7.2 + 8.4i at 10° from a.", "The remaining notes are on the crystal's structure and ground state.", "Learned potentials relaxed some other structures of this formula and put them higher, and DFT didn't calculate them, so one may still be lower."]}, "run_times": {"this_property": ["r²SCAN single point with independent-particle optics (8 atoms, 288 k-points, 118 bands, k·p interpolation between the k-points): 3.6 min on 4 vCPUs (Intel Xeon)."]}}